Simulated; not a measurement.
{"formula": "K2Zn3SnAs4", "space_group": "Cm", "property": "relaxed structure and formation energy", "method": {"name": "r²SCAN+rVV10", "program": "dft"}, "notes": ["A learned potential took the relaxation's first steps, and DFT finished it. No distortion of lower symmetry was looked for, except any that an order of spins or orbitals brings, so the crystal may be unstable against one.", "The values with spin–orbit coupling rest on a further run, with no atom moved. All the others leave it out.", "The hull is built from a list of measured and predicted phases of these elements, in the same method. Most of those were relaxed by a learned potential and then loosely by DFT, which in a few left the potential's cell as it was.", "A label such as K1 counts that element's sites, in the structure's order.", "Our list of phases has no other structure of this formula, so none was compared."], "caution": "Some of these results are doubtful; see the notes after them.", "structure": {"cell": {"a": 17.814, "b": 4.176, "c": 7.214, "beta": 113.69}, "sites": [["K", "2a", 0, 0, 0], ["K", "2a", 0.4902, 0, 0.4992], ["Zn", "2a", 0.1602, 0, 0.8213], ["Zn", "2a", 0.2863, 0, 0.6119], ["Zn", "2a", 0.6717, 0, 0.3608], ["Sn", "2a", 0.8028, 0, 0.1447], ["As", "2a", 0.1294, 0, 0.4664], ["As", "2a", 0.3548, 0, 1.0013], ["As", "2a", 0.642, 0, 0.9846], ["As", "2a", 0.8477, 0, 0.5367]], "relaxed_in": "r²SCAN+rVV10", "before_relaxation": {"source": "a calculated one, made by putting other elements into a structure from the Materials Project or the Crystallography Open Database and relaxing it with the learned potential PET-OMat", "space_group": "Cm", "cell": {"a": 18.244, "b": 4.257, "c": 7.329, "beta": 113.42}, "sites": [["K", "2a", 0, 0, 0], ["K", "2a", 0.488, 0, 0.4932], ["Zn", "2a", 0.1611, 0, 0.8245], ["Zn", "2a", 0.2836, 0, 0.6097], ["Zn", "2a", 0.6733, 0, 0.3655], ["Sn", "2a", 0.8017, 0, 0.1401], ["As", "2a", 0.1281, 0, 0.4677], ["As", "2a", 0.3527, 0, 0.9958], ["As", "2a", 0.6425, 0, 0.9874], ["As", "2a", 0.8442, 0, 0.5328]]}}, "values": {"formation_energy_eV_per_atom": -0.452, "energy_above_hull_meV_per_atom": 3, "cohesive_energy_eV_per_atom": 2.71, "band_gap_eV": 0.0, "states_at_fermi_level_per_eV_per_atom": 0.012, "unenhanced_sommerfeld_coefficient_mJ_per_K2_per_mol_of_atoms": 0.03, "density_g_per_cm3": 4.68, "volume_Å3_per_atom": 24.58, "magnetic_order": "none", "formation_energy_with_spin_orbit_eV_per_atom": -0.451, "band_gap_with_spin_orbit_eV": 0.0, "states_at_fermi_level_with_spin_orbit_per_eV_per_atom": 0.012, "dimensions_of_bonding": 3, "is_polar": true, "nearest_neighbours_Å": {"Zn–As": 2.39, "Sn–As": 2.61, "K–As": 3.23}, "neighbours": {"K1": "6 As at 3.23 to 3.35 Å [KAs₆ octahedron, angles 72 to 107°]", "K2": "6 As at 3.32 to 3.46 Å [KAs₆ octahedron, angles 76 to 103°]", "Zn1": "4 As (1 at 2.39, 2 at 2.48 and 1 at 3.18 Å) and 1 Zn at 3.17 Å [ZnAs₄ tetrahedron, uneven bonds, angles 98 to 119°]", "Zn2": "4 As (2 at 2.51, 1 at 2.56 and 1 at 2.57 Å) and 3 Zn (2 at 2.97 and 1 at 3.17 Å) [ZnAs₄ tetrahedron, angles 100 to 114°]", "Zn3": "4 As (2 at 2.44, 1 at 2.55 and 1 at 2.87 Å) and 2 Zn at 2.97 Å [ZnAs₄ tetrahedron, uneven bonds, angles 101 to 117°]", "Sn": "4 As (1 at 2.61, 1 at 2.62 and 2 at 2.66 Å) [SnAs₄ tetrahedron, angles 104 to 115°]", "As1": "4 Zn (1 at 2.39, 2 at 2.44 and 1 at 2.56 Å) and 3 K (1 at 3.23 and 2 at 3.32 Å)", "As2": "2 Zn at 2.57 and 3.18 Å, 2 Sn at 2.66 Å and 3 K (2 at 3.33 and 1 at 3.43 Å)", "As3": "3 Zn (2 at 2.48 and 1 at 2.55 Å), 1 Sn at 2.62 Å and 3 K (2 at 3.32 and 1 at 3.46 Å)", "As4": "3 Zn (2 at 2.51 and 1 at 2.87 Å), 1 Sn at 2.61 Å and 3 K (1 at 3.35 and 2 at 3.38 Å)"}, "shortest_distances_of_other_pairs_Å": {"Zn–Sn": 3.29, "K–Zn": 3.57, "K–Sn": 3.9}, "lowest_mixture_of_other_formulas": [{"formula": "KZnAs", "space_group": "P6_3/mmc", "share_of_atoms": 0.6, "formation_energy_eV_per_atom": -0.592, "structure_is_from": "the Materials Project"}, {"formula": "ZnSnAs2", "space_group": "I-42d", "share_of_atoms": 0.4, "formation_energy_eV_per_atom": -0.249, "structure_is_from": "the Materials Project"}], "energy_above_that_mixture_meV_per_atom": 3}, "notes_on_the_results": {"notes": ["The states at the Fermi level are averaged over about 0.1 eV. The mesh of k-points doesn't resolve so few, so they and the Sommerfeld coefficient are only rough.", "Through its 4 As, Zn1 shares edges with 1 Zn and 2 Sn, and corners with 6 Zn (Zn–As–Zn 112 to 120°). Through its 4 As, Zn2 shares edges with 3 Zn, and corners with 2 Zn (Zn–As–Zn 112°) and 4 Sn. Through its 4 As, Zn3 shares edges with 2 Zn and 1 Sn, and corners with 6 Zn (Zn–As–Zn 112 to 120°). Through its 4 As, Sn shares edges with 3 Zn, and corners with 4 Zn and 2 Sn (Sn–As–Sn 104°). That count leaves out K.", "The formation energy is relative to bcc K, hcp Zn, grey Sn and grey As.", "No lower state came from starting with parallel spins.", "Any gap is under 0.05 eV, as the valence and conduction bands touch or nearly do.", "With spin–orbit coupling any gap is at most 0.03 eV.", "Its bands, in r²SCAN+rVV10, touch or overlap only slightly, and that functional can close a real gap."], "on_the_method": {"known_error": "On compounds with a large volume per atom in our tests, it missed measured formation enthalpies by 0.06 eV per atom and volumes by 1.7% on average. Its competing phases and elements may have used any of our builds. Put on one zero, their energies agreed within 0.13 meV per atom in nine of ten, but about one magnetic run in fifty ended in another state."}}, "run_times": {"relaxation_and_ground_state": ["The learned potential PET-MAD, first guess at the structure, which DFT may not use (10 atoms): 12 s on 4 vCPUs (AMD EPYC).", "r²SCAN+rVV10 single point, 2 runs (10 atoms): 10 s (135 k-points, light settings) and 14 s (48 k-points, spin-polarised) on 4 vCPUs (AMD EPYC).", "r²SCAN+rVV10 single point, 3 runs (10 atoms): from 8 s (135 k-points, spin-polarised, light settings) to 11 s (405 k-points) on 16 vCPUs, summing to 30 s.", "r²SCAN+rVV10 relaxation (10 atoms, 200 k-points, 7 steps): 20 s on 16 vCPUs (AMD EPYC).", "r²SCAN+rVV10 single point with band energies, 3 runs (10 atoms, 200 k-points): from 8 s (bands at 30 k-points) to 16 s (bands at 242 k-points) on 16 vCPUs (AMD EPYC), summing to 34 s.", "r²SCAN+rVV10 single point with density of states (10 atoms, 80 k-points, 640-point k-mesh for the density of states): 22 s on 16 vCPUs (Intel Xeon).", "r²SCAN+rVV10+SOC single point with density of states (10 atoms, 80 k-points, 640-point k-mesh for the density of states): 1.8 min on 16 vCPUs (AMD EPYC).", "r²SCAN+rVV10+SOC single point with band energies (10 atoms, 80 k-points, bands at 12 k-points): 15 s on 16 vCPUs (Intel Xeon).", "Together these used 64 vCPU-minutes."]}}